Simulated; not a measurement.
{"formula": "CsTaN2", "space_group": "Fd-3m", "property": "band gap", "method": {"name": "HSE06, without phonons or spin–orbit coupling, but for the values that name the coupling", "program": "dft", "known_error": "In our tests on 150 semiconductors to which it gave 1 to 4 eV, HSE06 missed the measured gap by 0.3 eV on average, and was up to about 1 eV too narrow in ionic ones."}, "notes": ["The change that spin–orbit coupling makes to the gap is from HSE06 made self-consistent with it.", "In our tests on 16 gaps under 4 eV, HSE06 with the coupling was 0.2 eV narrower than measured on average, and it can be 1 eV narrower in an ionic crystal."], "structure": {"origin_choice": 2, "cell": {"a": 8.885}, "sites": [["Cs", "8a", 0.125, 0.125, 0.125], ["Ta", "8b", 0.375, 0.375, 0.375], ["N", "16d", 0.5, 0.5, 0.5]], "relaxed_in": "r²SCAN", "starting_structure": "a calculated one from the Open Quantum Materials Database"}, "values": {"band_gap_eV": 3.14, "gap_type": "indirect, but nearly direct", "valence_top_at": "L", "conduction_bottom_at": "Γ", "least_direct_gap_eV": 3.15, "least_direct_gap_at": "Γ", "band_gap_with_spin_orbit_eV": 3.07, "gap_type_with_spin_orbit": "direct, or nearly so", "least_direct_gap_with_spin_orbit_eV": 3.07}, "measured": ["Measured: band gap 2.2 eV (powder, diffuse reflectance)."], "ground_state": {"method": "r²SCAN", "program": "dft", "energy_above_hull_meV_per_atom": 0, "band_gap_eV": 2.52, "band_gap_with_spin_orbit_eV": 2.45, "magnetic_order": "none"}, "run_times": {"this_property": ["HSE06 single point (8 atoms, 4×4×4 k-mesh): 8 s on 16 vCPUs (Intel Xeon).", "HSE06 single point with band energies (8 atoms, 3×3×3 k-mesh, bands at 1 k-point): 8 s on 16 vCPUs (Intel Xeon).", "HSE06+SOC single point with band energies (8 atoms, 3×3×3 k-mesh, bands at 1 k-point): 46 s on 16 vCPUs (Intel Xeon).", "Together these used 17 vCPU-minutes."]}}